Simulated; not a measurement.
{"material": "amorphous La₀.₇Ti₀.₃O₁N₀.₄₃ on GaN", "family": "amorphous insulators on GaN and silicon carbide", "design": {"channel": "GaN", "host": "La", "guest": "Ti", "share": 0.3, "nitrogen": 0.3}, "what": "one periodic stack of amorphous La₀.₇Ti₀.₃O₁N₀.₄₃ and GaN(0001), with two interfaces", "formula": "Ga120La28Ti12H18N140O45", "method": "Quenched from the melt with the learned potential PET-MAD, and partly relaxed in r²SCAN with the channel's inner planes held. The barriers use this stack's line-up, HSE06 edges for the channel, and dielectric-dependent PBE0 edges for the vibrating glass. The channel is two mirrored halves, whose backs are capped with hydrogen and face each other across a gap.", "check_against_measurements": {"summary": "Barriers for holes were compared with 18 photoemission values from three groups, mostly of simple oxides on GaN. A change of insulator within one group's values was 0.63 eV off, against 1.03 eV for predicting no change, but among the metal oxides alone it was hardly better than predicting no change. Barriers for electrons failed the same check (1.6 eV off, no better than no change), and oxynitrides, the interface's own dipole and the other properties are unchecked.", "properties": {"barrier for holes": {"bar": "missed, with an error in a change of 0.63 eV, where 0.5 was allowed and predicting no change gives 1.03", "least_change_taken_as_resolved": "0.65 eV"}}, "failed": {"barrier for electrons": "an error in a change of 1.63 eV, against a bar of 0.50 and 1.60 for predicting no change"}}, "known_limit": "Against 12 measured cases on GaN and SiC, ten of this method's conduction edges were within about 0.8 eV, as often high as low. MgO's was about 3 eV too low, and that of an oxide of Al and Ti 1.5 eV too high. So a change in the barrier for electrons between insulators was no better than predicting none.", "caveats": ["By our own rule, a cell is partly crystallised if its cations' strongest Bragg peak is over half a perfect crystal's. Glassy ones have 0.15 to 0.4 of it, and some lie between.", "The hybrid's gaps of these glasses can miss those of real films by about 2 eV either way. Silica's is 9.9 eV against a measured 8.9 (Afanas'ev and Stesmans, 2000), and MgO's barriers on GaN are 2.3 eV for holes and 0.1 for electrons, against a measured 1.2 and 2.8 (Supardan and colleagues, 2019)."], "against_photoemission": "This very pair wasn't compared. In the check's La₂O₃ on GaN, the barrier for holes is 0.97 eV below one group's measured value. Nitrogen moves the valence edge, and this design may miss by another amount.", "quench_ps": 13.8, "partly_crystallised": false, "strongest_bragg_peak_of_the_cations": 0.228, "barriers_ev": {"electrons": 1.756, "holes": -1.307}, "r2scan_gap_at_one_k_point_ev": 0.788, "largest_force_left_ev_angstrom": 0.349, "structure_from_learned_potential": {"lattice_angstrom": [[9.567, 5.524, 0.0], [-9.567, 5.524, 0.0], [0.0, 0.0, 46.947]], "sites_fractional": [["Ga", 0.9992, 0.4998, 0.59], ["Ga", 0.1703, 0.8389, 0.5992], ["Ga", 0.9993, 0.0006, 0.5955], ["Ga", 0.1673, 0.335, 0.5974], ["Ga", 0.3361, 0.6621, 0.5988], ["Ga", 0.3334, 0.1662, 0.5894], ["Ga", 0.5029, 0.4999, 0.5983], ["Ga", 0.6684, 0.8344, 0.5889], ["Ga", 0.5036, 0.0005, 0.6014], ["Ga", 0.6623, 0.3264, 0.602], ["Ga", 0.8397, 0.672, 0.5974], ["Ga", 0.8312, 0.1672, 0.6001], ["N", 0.1696, 0.6687, 0.5849], ["N", 0.3385, 0.0003, 0.584], ["N", 0.1672, 0.1688, 0.5827], ["N", 0.3358, 0.4979, 0.5839], ["N", 0.4985, 0.8323, 0.5845], ["N", 0.5033, 0.3337, 0.5841], ["N", 0.67, 0.6666, 0.5837], ["N", 0.8331, 0.0042, 0.5826], ["N", 0.666, 0.1653, 0.585], ["N", 0.8291, 0.4977, 0.5852], ["N", 0.0038, 0.8351, 0.5827], ["N", 0.9992, 0.3322, 0.5835], ["Ga", 0.1688, 0.6688, 0.5419], ["Ga", 0.3343, 0.9981, 0.5418], ["Ga", 0.1656, 0.1672, 0.5409], ["Ga", 0.3338, 0.4997, 0.5424], ["Ga", 0.4978, 0.8338, 0.5419], ["Ga", 0.5028, 0.3351, 0.5418], ["Ga", 0.667, 0.6649, 0.5413], ["Ga", 0.8348, 0.0027, 0.541], ["Ga", 0.6664, 0.1664, 0.5435], ["Ga", 0.8305, 0.499, 0.5421], ["Ga", 0.0008, 0.8334, 0.5418], ["Ga", 0.9994, 0.3311, 0.5415], ["N", 0.0, 0.5, 0.5287], ["N", 0.1667, 0.8333, 0.5287], ["N", 0.0, 0.0, 0.5287], ["N", 0.1667, 0.3333, 0.5287], ["N", 0.3333, 0.6667, 0.5287], ["N", 0.3333, 0.1667, 0.5287], ["N", 0.5, 0.5, 0.5287], ["N", 0.6667, 0.8333, 0.5287], ["N", 0.5, 0.0, 0.5287], ["N", 0.6667, 0.3333, 0.5287], ["N", 0.8333, 0.6667, 0.5287], ["N", 0.8333, 0.1667, 0.5287], ["Ga", 0.0, 0.5, 0.487], ["Ga", 0.1667, 0.8333, 0.487], ["Ga", 0.0, 0.0, 0.487], ["Ga", 0.1667, 0.3333, 0.487], ["Ga", 0.3333, 0.6667, 0.487], ["Ga", 0.3333, 0.1667, 0.487], ["Ga", 0.5, 0.5, 0.487], ["Ga", 0.6667, 0.8333, 0.487], ["Ga", 0.5, 0.0, 0.487], ["Ga", 0.6667, 0.3333, 0.487], ["Ga", 0.8333, 0.6667, 0.487], ["Ga", 0.8333, 0.1667, 0.487], ["N", 0.1667, 0.6667, 0.4734], ["N", 0.3333, 1.0, 0.4734], ["N", 0.1667, 0.1667, 0.4734], ["N", 0.3333, 0.5, 0.4734], ["N", 0.5, 0.8333, 0.4734], ["N", 0.5, 0.3333, 0.4734], ["N", 0.6667, 0.6667, 0.4734], ["N", 0.8333, 1.0, 0.4734], ["N", 0.6667, 0.1667, 0.4734], ["N", 0.8333, 0.5, 0.4734], ["N", 0.0, 0.8333, 0.4734], ["N", 1.0, 0.3333, 0.4734], ["Ga", 0.1667, 0.6667, 0.4317], ["Ga", 0.3333, 1.0, 0.4317], ["Ga", 0.1667, 0.1667, 0.4317], ["Ga", 0.3333, 0.5, 0.4317], ["Ga", 0.5, 0.8333, 0.4317], ["Ga", 0.5, 0.3333, 0.4317], ["Ga", 0.6667, 0.6667, 0.4317], ["Ga", 0.8333, 1.0, 0.4317], ["Ga", 0.6667, 0.1667, 0.4317], ["Ga", 0.8333, 0.5, 0.4317], ["Ga", 0.0, 0.8333, 0.4317], ["Ga", 1.0, 0.3333, 0.4317], ["N", 0.0, 0.5, 0.418], ["N", 0.1667, 0.8333, 0.418], ["N", 0.0, 0.0, 0.418], ["N", 0.1667, 0.3333, 0.418], ["N", 0.3333, 0.6667, 0.418], ["N", 0.3333, 0.1667, 0.418], ["N", 0.5, 0.5, 0.418], ["N", 0.6667, 0.8333, 0.418], ["N", 0.5, 0.0, 0.418], ["N", 0.6667, 0.3333, 0.418], ["N", 0.8333, 0.6667, 0.418], ["N", 0.8333, 0.1667, 0.418], ["Ga", 0.0, 0.5, 0.3764], ["Ga", 0.1667, 0.8333, 0.3764], ["Ga", 0.0, 0.0, 0.3764], ["Ga", 0.1667, 0.3333, 0.3764], ["Ga", 0.3333, 0.6667, 0.3764], ["Ga", 0.3333, 0.1667, 0.3764], ["Ga", 0.5, 0.5, 0.3764], ["Ga", 0.6667, 0.8333, 0.3764], ["Ga", 0.5, 0.0, 0.3764], ["Ga", 0.6667, 0.3333, 0.3764], ["Ga", 0.8333, 0.6667, 0.3764], ["Ga", 0.8333, 0.1667, 0.3764], ["N", 0.1667, 0.6667, 0.3627], ["N", 0.3333, 1.0, 0.3627], ["N", 0.1667, 0.1667, 0.3627], ["N", 0.3333, 0.5, 0.3627], ["N", 0.5, 0.8333, 0.3627], ["N", 0.5, 0.3333, 0.3627], ["N", 0.6667, 0.6667, 0.3627], ["N", 0.8333, 1.0, 0.3627], ["N", 0.6667, 0.1667, 0.3627], ["N", 0.8333, 0.5, 0.3627], ["N", 0.0, 0.8333, 0.3627], ["N", 1.0, 0.3333, 0.3627], ["H", 0.3333, 1.0, 0.341], ["H", 0.1667, 0.1667, 0.341], ["H", 0.3333, 0.5, 0.341], ["H", 0.5, 0.8333, 0.341], ["H", 0.6667, 0.6667, 0.341], ["H", 0.6667, 0.1667, 0.341], ["H", 0.8333, 0.5, 0.341], ["H", 0.0, 0.8333, 0.341], ["H", 1.0, 0.3333, 0.341], ["Ga", 0.9968, 0.5001, 0.9976], ["Ga", 0.1853, 0.8495, 0.9986], ["Ga", 0.0031, 0.0023, 0.9988], ["Ga", 0.1782, 0.3383, 0.9961], ["Ga", 0.3295, 0.6661, 0.9987], ["Ga", 0.3378, 0.1743, 0.0098], ["Ga", 0.5087, 0.5093, 0.0002], ["Ga", 0.6641, 0.8349, 0.0091], ["Ga", 0.4729, 0.9938, 0.9994], ["Ga", 0.6585, 0.3281, 0.9968], ["Ga", 0.8411, 0.6695, 0.9993], ["Ga", 0.8264, 0.1625, 0.0004], ["N", 0.165, 0.6694, 0.012], ["N", 0.331, 0.0076, 0.0192], ["N", 0.1664, 0.1704, 0.0135], ["N", 0.3374, 0.5046, 0.0132], ["N", 0.4947, 0.8347, 0.0128], ["N", 0.5034, 0.3431, 0.0149], ["N", 0.6749, 0.6725, 0.0148], ["N", 0.8359, 1.0, 0.0141], ["N", 0.6552, 0.1582, 0.0126], ["N", 0.8293, 0.496, 0.0124], ["N", 0.0094, 0.838, 0.0122], ["N", 0.0027, 0.3328, 0.0109], ["Ga", 0.1656, 0.6666, 0.0544], ["Ga", 0.3329, 0.999, 0.0588], ["Ga", 0.1646, 0.1675, 0.056], ["Ga", 0.3333, 0.5001, 0.0548], ["Ga", 0.4966, 0.8334, 0.0561], ["Ga", 0.5035, 0.3367, 0.0566], ["Ga", 0.6681, 0.6652, 0.0566], ["Ga", 0.836, 0.0023, 0.0564], ["Ga", 0.6645, 0.1658, 0.0545], ["Ga", 0.8331, 0.4989, 0.0543], ["Ga", 0.002, 0.8339, 0.0544], ["Ga", 0.0014, 0.3344, 0.0539], ["N", 0.0, 0.5, 0.069], ["N", 0.1667, 0.8333, 0.069], ["N", 0.0, 0.0, 0.069], ["N", 0.1667, 0.3333, 0.069], ["N", 0.3333, 0.6667, 0.069], ["N", 0.3333, 0.1667, 0.069], ["N", 0.5, 0.5, 0.069], ["N", 0.6667, 0.8333, 0.069], ["N", 0.5, 0.0, 0.069], ["N", 0.6667, 0.3333, 0.069], ["N", 0.8333, 0.6667, 0.069], ["N", 0.8333, 0.1667, 0.069], ["Ga", 0.0, 0.5, 0.1106], ["Ga", 0.1667, 0.8333, 0.1106], ["Ga", 0.0, 0.0, 0.1106], ["Ga", 0.1667, 0.3333, 0.1106], ["Ga", 0.3333, 0.6667, 0.1106], ["Ga", 0.3333, 0.1667, 0.1106], ["Ga", 0.5, 0.5, 0.1106], ["Ga", 0.6667, 0.8333, 0.1106], ["Ga", 0.5, 0.0, 0.1106], ["Ga", 0.6667, 0.3333, 0.1106], ["Ga", 0.8333, 0.6667, 0.1106], ["Ga", 0.8333, 0.1667, 0.1106], ["N", 0.1667, 0.6667, 0.1243], ["N", 0.3333, 1.0, 0.1243], ["N", 0.1667, 0.1667, 0.1243], ["N", 0.3333, 0.5, 0.1243], ["N", 0.5, 0.8333, 0.1243], ["N", 0.5, 0.3333, 0.1243], ["N", 0.6667, 0.6667, 0.1243], ["N", 0.8333, 1.0, 0.1243], ["N", 0.6667, 0.1667, 0.1243], ["N", 0.8333, 0.5, 0.1243], ["N", 0.0, 0.8333, 0.1243], ["N", 1.0, 0.3333, 0.1243], ["Ga", 0.1667, 0.6667, 0.166], ["Ga", 0.3333, 1.0, 0.166], ["Ga", 0.1667, 0.1667, 0.166], ["Ga", 0.3333, 0.5, 0.166], ["Ga", 0.5, 0.8333, 0.166], ["Ga", 0.5, 0.3333, 0.166], ["Ga", 0.6667, 0.6667, 0.166], ["Ga", 0.8333, 1.0, 0.166], ["Ga", 0.6667, 0.1667, 0.166], ["Ga", 0.8333, 0.5, 0.166], ["Ga", 0.0, 0.8333, 0.166], ["Ga", 1.0, 0.3333, 0.166], ["N", 0.0, 0.5, 0.1796], ["N", 0.1667, 0.8333, 0.1796], ["N", 0.0, 0.0, 0.1796], ["N", 0.1667, 0.3333, 0.1796], ["N", 0.3333, 0.6667, 0.1796], ["N", 0.3333, 0.1667, 0.1796], ["N", 0.5, 0.5, 0.1796], ["N", 0.6667, 0.8333, 0.1796], ["N", 0.5, 0.0, 0.1796], ["N", 0.6667, 0.3333, 0.1796], ["N", 0.8333, 0.6667, 0.1796], ["N", 0.8333, 0.1667, 0.1796], ["Ga", 0.0, 0.5, 0.2213], ["Ga", 0.1667, 0.8333, 0.2213], ["Ga", 0.0, 0.0, 0.2213], ["Ga", 0.1667, 0.3333, 0.2213], ["Ga", 0.3333, 0.6667, 0.2213], ["Ga", 0.3333, 0.1667, 0.2213], ["Ga", 0.5, 0.5, 0.2213], ["Ga", 0.6667, 0.8333, 0.2213], ["Ga", 0.5, 0.0, 0.2213], ["Ga", 0.6667, 0.3333, 0.2213], ["Ga", 0.8333, 0.6667, 0.2213], ["Ga", 0.8333, 0.1667, 0.2213], ["N", 0.1667, 0.6667, 0.2349], ["N", 0.3333, 1.0, 0.2349], ["N", 0.1667, 0.1667, 0.2349], ["N", 0.3333, 0.5, 0.2349], ["N", 0.5, 0.8333, 0.2349], ["N", 0.5, 0.3333, 0.2349], ["N", 0.6667, 0.6667, 0.2349], ["N", 0.8333, 1.0, 0.2349], ["N", 0.6667, 0.1667, 0.2349], ["N", 0.8333, 0.5, 0.2349], ["N", 0.0, 0.8333, 0.2349], ["N", 1.0, 0.3333, 0.2349], ["H", 0.3333, 1.0, 0.2566], ["H", 0.1667, 0.1667, 0.2566], ["H", 0.3333, 0.5, 0.2566], ["H", 0.5, 0.8333, 0.2566], ["H", 0.6667, 0.6667, 0.2566], ["H", 0.6667, 0.1667, 0.2566], ["H", 0.8333, 0.5, 0.2566], ["H", 0.0, 0.8333, 0.2566], ["H", 1.0, 0.3333, 0.2566], ["O", 0.6412, 0.9075, 0.9232], ["Ti", 0.5642, 0.9048, 0.8201], ["La", 0.5973, 0.0963, 0.9388], ["O", 0.0118, 0.0149, 0.9596], ["La", 0.4422, 0.125, 0.6721], ["La", 0.8915, 0.5875, 0.7991], ["N", 0.2224, 0.3484, 0.9558], ["La", 0.7087, 0.7182, 0.7424], ["O", 0.3273, 0.6571, 0.9587], ["O", 0.3357, 0.6406, 0.6373], ["O", 0.804, 0.6784, 0.8343], ["La", 0.704, 0.5352, 0.6704], ["N", 0.414, 0.5596, 0.9065], ["N", 0.0453, 0.3705, 0.8147], ["O", 0.7599, 0.0636, 0.818], ["O", 0.3827, 0.7188, 0.8153], ["O", 0.5379, 0.3589, 0.7002], ["O", 0.9932, 0.5603, 0.756], ["N", 0.9632, 0.1021, 0.6916], ["N", 0.256, 0.186, 0.6767], ["La", 0.5997, 0.5891, 0.862], ["O", 0.9915, 0.4978, 0.9575], ["O", 0.3128, 0.447, 0.7863], ["Ti", 0.4328, 0.6536, 0.7812], ["O", 0.1491, 0.1977, 0.7373], ["N", 0.1756, 0.8611, 0.6386], ["O", 0.8661, 0.695, 0.6365], ["Ti", 0.2722, 0.3947, 0.8888], ["O", 0.0907, 0.7048, 0.8307], ["La", 0.9914, 0.3026, 0.9371], ["O", 0.5371, 0.1988, 0.7492], ["O", 0.4037, 0.1825, 0.843], ["La", 0.4098, 0.3262, 0.7428], ["N", 0.2396, 0.5353, 0.7022], ["O", 0.8432, 0.6795, 0.9604], ["O", 0.2111, 0.0087, 0.731], ["N", 0.7753, 0.3473, 0.8198], ["N", 0.9849, 0.0013, 0.6348], ["La", 0.127, 0.451, 0.7584], ["Ti", 0.1257, 0.0831, 0.7022], ["Ti", 0.0189, 0.865, 0.6507], ["O", 0.0893, 0.3738, 0.8882], ["N", 0.3385, 0.7058, 0.7555], ["Ti", 0.3772, 0.5276, 0.9454], ["O", 0.4288, 0.086, 0.9032], ["O", 0.8788, 0.4438, 0.6811], ["N", 0.3219, 0.9294, 0.9655], ["O", 0.0316, 0.8782, 0.6893], ["O", 0.8099, 0.133, 0.9621], ["O", 0.4981, 0.9828, 0.6399], ["La", 0.5012, 0.9669, 0.7468], ["O", 0.9388, 0.5579, 0.8935], ["O", 0.6106, 0.383, 0.883], ["La", 0.1607, 0.7115, 0.9315], ["O", 0.1524, 0.3251, 0.6364], ["Ti", 0.4411, 0.2223, 0.8806], ["La", 0.2009, 0.5743, 0.8442], ["N", 0.8452, 0.1746, 0.6402], ["La", 0.2334, 0.0816, 0.9382], ["La", 0.7578, 0.3826, 0.7317], ["O", 0.5256, 0.5031, 0.6364], ["La", 0.8541, 0.9033, 0.8146], ["Ti", 0.0019, 0.1578, 0.6541], ["La", 0.2741, 0.9458, 0.8237], ["La", 0.4886, 0.819, 0.8877], ["O", 0.072, 0.9743, 0.8399], ["O", 0.4786, 0.9472, 0.849], ["La", 0.1982, 0.252, 0.8195], ["O", 0.0947, 0.8789, 0.9161], ["N", 0.8587, 0.2657, 0.7621], ["La", 0.0595, 0.7603, 0.7301], ["O", 0.8187, 0.6227, 0.7164], ["O", 0.5478, 0.6758, 0.6905], ["Ti", 0.1258, 0.0407, 0.7653], ["O", 0.2929, 0.2348, 0.8972], ["O", 0.5426, 0.5627, 0.9621], ["N", 0.6084, 0.2938, 0.9589], ["N", 0.6511, 0.3086, 0.642], ["La", 0.3438, 0.4435, 0.668], ["O", 0.7719, 0.7051, 0.8978], ["La", 0.5549, 0.2503, 0.7991], ["La", 0.8565, 0.3564, 0.8691], ["Ti", 0.8618, 0.2522, 0.8031], ["La", 0.8868, 0.0967, 0.7404], ["La", 0.6253, 0.9126, 0.6753], ["O", 0.2487, 0.7227, 0.8878], ["La", 0.7489, 0.4819, 0.93], ["O", 0.6749, 0.92, 0.7258], ["O", 0.4778, 0.572, 0.7435], ["O", 0.6639, 0.1575, 0.6911], ["Ti", 0.4007, 0.6722, 0.7172], ["O", 0.0093, 0.1022, 0.7853], ["O", 0.6689, 0.4697, 0.7707], ["La", 0.9896, 0.7729, 0.8721], ["O", 0.7821, 0.2637, 0.9115], ["N", 0.4057, 0.8399, 0.6981], ["N", 0.6211, 0.8025, 0.7852], ["N", 0.974, 0.8422, 0.7681], ["La", 0.8013, 0.8405, 0.9366], ["N", 0.28, 0.1238, 0.788], ["O", 0.6266, 0.8113, 0.8487], ["La", 0.2183, 0.6971, 0.6668], ["N", 0.3345, 0.441, 0.853], ["O", 0.4904, 0.0028, 0.7953], ["Ti", 0.778, 0.2767, 0.6628]]}, "structure_after_r2scan": {"lattice_angstrom": [[9.567, 5.524, 0.0], [-9.567, 5.524, 0.0], [0.0, 0.0, 46.947]], "sites_fractional": [["Ga", 0.9984, 0.4986, 0.5907], ["Ga", 0.1705, 0.8402, 0.6002], ["Ga", 0.9952, 0.9978, 0.5966], ["Ga", 0.1649, 0.3326, 0.5991], ["Ga", 0.3327, 0.659, 0.5997], ["Ga", 0.3328, 0.1662, 0.5906], ["Ga", 0.5014, 0.4995, 0.5986], ["Ga", 0.6694, 0.8341, 0.5906], ["Ga", 0.5041, 0.9985, 0.6002], ["Ga", 0.6594, 0.3236, 0.6013], ["Ga", 0.8398, 0.6693, 0.5981], ["Ga", 0.8296, 0.1654, 0.601], ["N", 0.168, 0.669, 0.585], ["N", 0.3382, 0.0006, 0.5839], ["N", 0.1647, 0.1658, 0.5836], ["N", 0.3329, 0.4951, 0.584], ["N", 0.4972, 0.8276, 0.5845], ["N", 0.5011, 0.3335, 0.5836], ["N", 0.671, 0.6666, 0.5841], ["N", 0.8315, 0.004, 0.5824], ["N", 0.6662, 0.164, 0.5843], ["N", 0.8284, 0.496, 0.5847], ["N", 0.0029, 0.8339, 0.5831], ["N", 0.9983, 0.331, 0.584], ["Ga", 0.1686, 0.6689, 0.5426], ["Ga", 0.3343, 0.9985, 0.5422], ["Ga", 0.1653, 0.1669, 0.5418], ["Ga", 0.3331, 0.4991, 0.543], ["Ga", 0.4981, 0.833, 0.5424], ["Ga", 0.5021, 0.3348, 0.5421], ["Ga", 0.6673, 0.6654, 0.542], ["Ga", 0.8342, 0.0024, 0.5415], ["Ga", 0.6668, 0.1663, 0.5435], ["Ga", 0.8304, 0.4989, 0.5424], ["Ga", 0.0008, 0.8333, 0.5425], ["Ga", 0.9994, 0.3308, 0.5422], ["N", 0.0, 0.5, 0.5287], ["N", 0.1667, 0.8333, 0.5287], ["N", 0.0, 0.0, 0.5287], ["N", 0.1667, 0.3333, 0.5287], ["N", 0.3333, 0.6667, 0.5287], ["N", 0.3333, 0.1667, 0.5287], ["N", 0.5, 0.5, 0.5287], ["N", 0.6667, 0.8333, 0.5287], ["N", 0.5, 0.0, 0.5287], ["N", 0.6667, 0.3333, 0.5287], ["N", 0.8333, 0.6667, 0.5287], ["N", 0.8333, 0.1667, 0.5287], ["Ga", 0.0, 0.5, 0.487], ["Ga", 0.1667, 0.8333, 0.487], ["Ga", 0.0, 0.0, 0.487], ["Ga", 0.1667, 0.3333, 0.487], ["Ga", 0.3333, 0.6667, 0.487], ["Ga", 0.3333, 0.1667, 0.487], ["Ga", 0.5, 0.5, 0.487], ["Ga", 0.6667, 0.8333, 0.487], ["Ga", 0.5, 0.0, 0.487], ["Ga", 0.6667, 0.3333, 0.487], ["Ga", 0.8333, 0.6667, 0.487], ["Ga", 0.8333, 0.1667, 0.487], ["N", 0.1667, 0.6667, 0.4734], ["N", 0.3333, 1.0, 0.4734], ["N", 0.1667, 0.1667, 0.4734], ["N", 0.3333, 0.5, 0.4734], ["N", 0.5, 0.8333, 0.4734], ["N", 0.5, 0.3333, 0.4734], ["N", 0.6667, 0.6667, 0.4734], ["N", 0.8333, 1.0, 0.4734], ["N", 0.6667, 0.1667, 0.4734], ["N", 0.8333, 0.5, 0.4734], ["N", 0.0, 0.8333, 0.4734], ["N", 1.0, 0.3333, 0.4734], ["Ga", 0.1667, 0.6667, 0.4317], ["Ga", 0.3333, 1.0, 0.4317], ["Ga", 0.1667, 0.1667, 0.4317], ["Ga", 0.3333, 0.5, 0.4317], ["Ga", 0.5, 0.8333, 0.4317], ["Ga", 0.5, 0.3333, 0.4317], ["Ga", 0.6667, 0.6667, 0.4317], ["Ga", 0.8333, 1.0, 0.4317], ["Ga", 0.6667, 0.1667, 0.4317], ["Ga", 0.8333, 0.5, 0.4317], ["Ga", 0.0, 0.8333, 0.4317], ["Ga", 1.0, 0.3333, 0.4317], ["N", 0.0, 0.5, 0.418], ["N", 0.1667, 0.8333, 0.418], ["N", 0.0, 0.0, 0.418], ["N", 0.1667, 0.3333, 0.418], ["N", 0.3333, 0.6667, 0.418], ["N", 0.3333, 0.1667, 0.418], ["N", 0.5, 0.5, 0.418], ["N", 0.6667, 0.8333, 0.418], ["N", 0.5, 0.0, 0.418], ["N", 0.6667, 0.3333, 0.418], ["N", 0.8333, 0.6667, 0.418], ["N", 0.8333, 0.1667, 0.418], ["Ga", 0.0, 0.5, 0.3764], ["Ga", 0.1667, 0.8333, 0.3764], ["Ga", 0.0, 0.0, 0.3764], ["Ga", 0.1667, 0.3333, 0.3764], ["Ga", 0.3333, 0.6667, 0.3764], ["Ga", 0.3333, 0.1667, 0.3764], ["Ga", 0.5, 0.5, 0.3764], ["Ga", 0.6667, 0.8333, 0.3764], ["Ga", 0.5, 0.0, 0.3764], ["Ga", 0.6667, 0.3333, 0.3764], ["Ga", 0.8333, 0.6667, 0.3764], ["Ga", 0.8333, 0.1667, 0.3764], ["N", 0.1667, 0.6667, 0.3627], ["N", 0.3333, 1.0, 0.3627], ["N", 0.1667, 0.1667, 0.3627], ["N", 0.3333, 0.5, 0.3627], ["N", 0.5, 0.8333, 0.3627], ["N", 0.5, 0.3333, 0.3627], ["N", 0.6667, 0.6667, 0.3627], ["N", 0.8333, 1.0, 0.3627], ["N", 0.6667, 0.1667, 0.3627], ["N", 0.8333, 0.5, 0.3627], ["N", 0.0, 0.8333, 0.3627], ["N", 1.0, 0.3333, 0.3627], ["H", 0.3333, 1.0, 0.341], ["H", 0.1667, 0.1667, 0.341], ["H", 0.3333, 0.5, 0.341], ["H", 0.5, 0.8333, 0.341], ["H", 0.6667, 0.6667, 0.341], ["H", 0.6667, 0.1667, 0.341], ["H", 0.8333, 0.5, 0.341], ["H", 0.0, 0.8333, 0.341], ["H", 1.0, 0.3333, 0.341], ["Ga", 0.9972, 0.4988, 0.9976], ["Ga", 0.1853, 0.8479, 0.9983], ["Ga", 0.0031, 0.0013, 0.9984], ["Ga", 0.1783, 0.3376, 0.9958], ["Ga", 0.3301, 0.6658, 0.9983], ["Ga", 0.3391, 0.1731, 0.008], ["Ga", 0.508, 0.5078, 0.0002], ["Ga", 0.6648, 0.8349, 0.0079], ["Ga", 0.4731, 0.9943, 0.9986], ["Ga", 0.6596, 0.3255, 0.9963], ["Ga", 0.8396, 0.6675, 0.9989], ["Ga", 0.8256, 0.1609, 0.0003], ["N", 0.1656, 0.6682, 0.0123], ["N", 0.3313, 0.0074, 0.0191], ["N", 0.1676, 0.1695, 0.0133], ["N", 0.3375, 0.5043, 0.0134], ["N", 0.4955, 0.8346, 0.0126], ["N", 0.5041, 0.3417, 0.0145], ["N", 0.6744, 0.6722, 0.0147], ["N", 0.8364, 0.999, 0.0143], ["N", 0.6557, 0.1569, 0.0131], ["N", 0.83, 0.4954, 0.0125], ["N", 0.0084, 0.8363, 0.0121], ["N", 0.0023, 0.3315, 0.0113], ["Ga", 0.1656, 0.6664, 0.0541], ["Ga", 0.333, 0.9994, 0.0584], ["Ga", 0.1652, 0.1675, 0.0553], ["Ga", 0.3331, 0.5001, 0.0545], ["Ga", 0.4968, 0.8336, 0.0554], ["Ga", 0.503, 0.3361, 0.0559], ["Ga", 0.6682, 0.6656, 0.0561], ["Ga", 0.8358, 0.002, 0.056], ["Ga", 0.6644, 0.1655, 0.0542], ["Ga", 0.8329, 0.4987, 0.054], ["Ga", 0.002, 0.8337, 0.0539], ["Ga", 0.0013, 0.334, 0.0536], ["N", 0.0, 0.5, 0.069], ["N", 0.1667, 0.8333, 0.069], ["N", 0.0, 0.0, 0.069], ["N", 0.1667, 0.3333, 0.069], ["N", 0.3333, 0.6667, 0.069], ["N", 0.3333, 0.1667, 0.069], ["N", 0.5, 0.5, 0.069], ["N", 0.6667, 0.8333, 0.069], ["N", 0.5, 0.0, 0.069], ["N", 0.6667, 0.3333, 0.069], ["N", 0.8333, 0.6667, 0.069], ["N", 0.8333, 0.1667, 0.069], ["Ga", 0.0, 0.5, 0.1106], ["Ga", 0.1667, 0.8333, 0.1106], ["Ga", 0.0, 0.0, 0.1106], ["Ga", 0.1667, 0.3333, 0.1106], ["Ga", 0.3333, 0.6667, 0.1106], ["Ga", 0.3333, 0.1667, 0.1106], ["Ga", 0.5, 0.5, 0.1106], ["Ga", 0.6667, 0.8333, 0.1106], ["Ga", 0.5, 0.0, 0.1106], ["Ga", 0.6667, 0.3333, 0.1106], ["Ga", 0.8333, 0.6667, 0.1106], ["Ga", 0.8333, 0.1667, 0.1106], ["N", 0.1667, 0.6667, 0.1243], ["N", 0.3333, 1.0, 0.1243], ["N", 0.1667, 0.1667, 0.1243], ["N", 0.3333, 0.5, 0.1243], ["N", 0.5, 0.8333, 0.1243], ["N", 0.5, 0.3333, 0.1243], ["N", 0.6667, 0.6667, 0.1243], ["N", 0.8333, 1.0, 0.1243], ["N", 0.6667, 0.1667, 0.1243], ["N", 0.8333, 0.5, 0.1243], ["N", 0.0, 0.8333, 0.1243], ["N", 1.0, 0.3333, 0.1243], ["Ga", 0.1667, 0.6667, 0.166], ["Ga", 0.3333, 1.0, 0.166], ["Ga", 0.1667, 0.1667, 0.166], ["Ga", 0.3333, 0.5, 0.166], ["Ga", 0.5, 0.8333, 0.166], ["Ga", 0.5, 0.3333, 0.166], ["Ga", 0.6667, 0.6667, 0.166], ["Ga", 0.8333, 1.0, 0.166], ["Ga", 0.6667, 0.1667, 0.166], ["Ga", 0.8333, 0.5, 0.166], ["Ga", 0.0, 0.8333, 0.166], ["Ga", 1.0, 0.3333, 0.166], ["N", 0.0, 0.5, 0.1796], ["N", 0.1667, 0.8333, 0.1796], ["N", 0.0, 0.0, 0.1796], ["N", 0.1667, 0.3333, 0.1796], ["N", 0.3333, 0.6667, 0.1796], ["N", 0.3333, 0.1667, 0.1796], ["N", 0.5, 0.5, 0.1796], ["N", 0.6667, 0.8333, 0.1796], ["N", 0.5, 0.0, 0.1796], ["N", 0.6667, 0.3333, 0.1796], ["N", 0.8333, 0.6667, 0.1796], ["N", 0.8333, 0.1667, 0.1796], ["Ga", 0.0, 0.5, 0.2213], ["Ga", 0.1667, 0.8333, 0.2213], ["Ga", 0.0, 0.0, 0.2213], ["Ga", 0.1667, 0.3333, 0.2213], ["Ga", 0.3333, 0.6667, 0.2213], ["Ga", 0.3333, 0.1667, 0.2213], ["Ga", 0.5, 0.5, 0.2213], ["Ga", 0.6667, 0.8333, 0.2213], ["Ga", 0.5, 0.0, 0.2213], ["Ga", 0.6667, 0.3333, 0.2213], ["Ga", 0.8333, 0.6667, 0.2213], ["Ga", 0.8333, 0.1667, 0.2213], ["N", 0.1667, 0.6667, 0.2349], ["N", 0.3333, 1.0, 0.2349], ["N", 0.1667, 0.1667, 0.2349], ["N", 0.3333, 0.5, 0.2349], ["N", 0.5, 0.8333, 0.2349], ["N", 0.5, 0.3333, 0.2349], ["N", 0.6667, 0.6667, 0.2349], ["N", 0.8333, 1.0, 0.2349], ["N", 0.6667, 0.1667, 0.2349], ["N", 0.8333, 0.5, 0.2349], ["N", 0.0, 0.8333, 0.2349], ["N", 1.0, 0.3333, 0.2349], ["H", 0.3333, 1.0, 0.2566], ["H", 0.1667, 0.1667, 0.2566], ["H", 0.3333, 0.5, 0.2566], ["H", 0.5, 0.8333, 0.2566], ["H", 0.6667, 0.6667, 0.2566], ["H", 0.6667, 0.1667, 0.2566], ["H", 0.8333, 0.5, 0.2566], ["H", 0.0, 0.8333, 0.2566], ["H", 1.0, 0.3333, 0.2566], ["O", 0.6427, 0.8961, 0.9209], ["Ti", 0.5604, 0.8906, 0.816], ["La", 0.6, 0.0854, 0.9363], ["O", 0.0121, 0.0125, 0.9596], ["La", 0.3894, 0.0561, 0.6688], ["La", 0.8865, 0.5664, 0.7987], ["N", 0.2217, 0.3504, 0.9559], ["La", 0.677, 0.6573, 0.7454], ["O", 0.3298, 0.6573, 0.9588], ["O", 0.3086, 0.6192, 0.6371], ["O", 0.7992, 0.6539, 0.8345], ["La", 0.6948, 0.5164, 0.6704], ["N", 0.4106, 0.5508, 0.9058], ["N", 0.0161, 0.3121, 0.8252], ["O", 0.7517, 0.0356, 0.8127], ["O", 0.3702, 0.7308, 0.8111], ["O", 0.4954, 0.3675, 0.6974], ["O", 0.979, 0.5298, 0.7544], ["N", 0.9213, 0.0615, 0.693], ["N", 0.1986, 0.1439, 0.6746], ["La", 0.5954, 0.5713, 0.8626], ["O", 0.9922, 0.4922, 0.9581], ["O", 0.2747, 0.4628, 0.7896], ["Ti", 0.4098, 0.6481, 0.7779], ["O", 0.1256, 0.17, 0.738], ["N", 0.1793, 0.87, 0.6395], ["O", 0.8714, 0.6804, 0.6369], ["Ti", 0.2721, 0.3812, 0.8891], ["O", 0.0789, 0.6668, 0.83], ["La", 0.9883, 0.2948, 0.9367], ["O", 0.5262, 0.1973, 0.7474], ["O", 0.39, 0.1552, 0.8426], ["La", 0.3901, 0.3007, 0.7406], ["N", 0.2178, 0.5153, 0.7009], ["O", 0.8367, 0.6713, 0.9603], ["O", 0.2059, 0.9914, 0.729], ["N", 0.7689, 0.3253, 0.8177], ["N", 0.9538, 0.9767, 0.6349], ["La", 0.1172, 0.4188, 0.7511], ["Ti", 0.0902, 0.0504, 0.7036], ["Ti", 0.0119, 0.8585, 0.6516], ["O", 0.0931, 0.3611, 0.8893], ["N", 0.3132, 0.6992, 0.7517], ["Ti", 0.3773, 0.526, 0.9451], ["O", 0.4249, 0.0705, 0.9024], ["O", 0.8611, 0.4171, 0.6802], ["N", 0.3205, 0.9282, 0.9661], ["O", 0.0049, 0.8477, 0.6898], ["O", 0.8061, 0.1248, 0.9624], ["O", 0.4993, 0.9773, 0.6382], ["La", 0.4429, 0.9565, 0.7426], ["O", 0.9459, 0.5445, 0.897], ["O", 0.6025, 0.3667, 0.883], ["La", 0.1584, 0.6963, 0.9288], ["O", 0.1403, 0.3079, 0.6372], ["Ti", 0.4351, 0.2059, 0.8797], ["La", 0.2065, 0.5361, 0.8366], ["N", 0.8358, 0.1631, 0.6408], ["La", 0.2292, 0.0634, 0.937], ["La", 0.757, 0.3569, 0.732], ["O", 0.5215, 0.5047, 0.6364], ["La", 0.8413, 0.8723, 0.815], ["Ti", 0.9888, 0.1361, 0.6567], ["La", 0.2766, 0.9076, 0.8242], ["La", 0.4844, 0.8101, 0.8847], ["O", 0.0652, 0.9519, 0.8407], ["O", 0.4873, 0.9457, 0.8462], ["La", 0.1789, 0.1962, 0.8243], ["O", 0.0822, 0.8621, 0.9163], ["N", 0.8644, 0.241, 0.7609], ["La", 0.0498, 0.7338, 0.73], ["O", 0.8048, 0.5894, 0.7162], ["O", 0.5259, 0.6715, 0.6902], ["Ti", 0.1133, 0.0164, 0.7655], ["O", 0.2896, 0.2193, 0.8975], ["O", 0.5388, 0.5546, 0.9624], ["N", 0.6125, 0.2822, 0.9587], ["N", 0.6374, 0.301, 0.6403], ["La", 0.3368, 0.4281, 0.669], ["O", 0.7716, 0.6852, 0.8976], ["La", 0.5428, 0.2303, 0.7996], ["La", 0.8731, 0.3495, 0.8672], ["Ti", 0.8567, 0.2283, 0.8031], ["La", 0.8368, 0.0359, 0.7465], ["La", 0.6215, 0.9084, 0.6767], ["O", 0.2456, 0.7257, 0.8842], ["La", 0.75, 0.4729, 0.929], ["O", 0.6204, 0.9172, 0.7249], ["O", 0.4373, 0.5462, 0.7432], ["O", 0.628, 0.1373, 0.6893], ["Ti", 0.3777, 0.6678, 0.7146], ["O", 0.0032, 0.0715, 0.7875], ["O", 0.6532, 0.4581, 0.7698], ["La", 0.9901, 0.7492, 0.8713], ["O", 0.7843, 0.2456, 0.9092], ["N", 0.353, 0.8167, 0.6937], ["N", 0.6102, 0.7766, 0.7832], ["N", 0.9641, 0.8138, 0.7675], ["La", 0.8093, 0.836, 0.9337], ["N", 0.2693, 0.0965, 0.7875], ["O", 0.6123, 0.7879, 0.8459], ["La", 0.1657, 0.6437, 0.6665], ["N", 0.3355, 0.4143, 0.8529], ["O", 0.4916, 0.9954, 0.7919], ["Ti", 0.7502, 0.2529, 0.6616]]}, "definitions": "The barrier for holes is the channel's valence edge less the insulator's, and that for electrons is the insulator's conduction edge less the channel's. By our own rule, the glass's valence edge passes over one filled level for every 20 anions, which in oxides usually puts it 0.2 to 0.7 eV under the highest, and with nitrogen can put it further. Its conduction edge passes over up to as many empty levels that are spread over fewer than ten atoms.", "run_times": ["r²SCAN and HSE06 on the channel's crystal (4 atoms): 11 s on 16 vCPUs (Intel Xeon).", "melt, quench and vibrations of the glass with PET-MAD, 6 runs (97 atoms): 1,618 to 2,582 s each on 4 vCPUs (AMD EPYC).", "r²SCAN relaxation of the glass in the DFT code, 6 runs (97 atoms): 433 to 887 s each on 16 vCPUs (AMD EPYC, Intel Xeon).", "levels of the glass in the DFT code, once with HSE06 and twice with dielectric-dependent PBE0, 6 runs (97 atoms): 292 to 486 s each on 16 vCPUs (AMD EPYC, Intel Xeon).", "melt and quench of the insulator on the channel with PET-MAD, 10 runs (273 atoms): 710 to 1,673 s each on 16 vCPUs (AMD EPYC, Intel Xeon).", "r²SCAN relaxation of the stack in the DFT code, 10 runs (363 atoms): 516 to 1,423 s each on 16 vCPUs (AMD EPYC, Intel Xeon)."]}